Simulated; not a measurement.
{"material": "amorphous SiO₂/largely crystalline HfO₂ with an oxide layer of Be, at 10.9×10¹⁴ cations/cm²", "family": "thinner and thicker dipole layers between amorphous silica and largely crystalline hafnia", "design": {"dopant": "Be", "codopant": null, "share": 50, "cations": 12}, "added_cations_1e14_per_cm2": {"Be": 10.88}, "method": "Learned potentials made this structure. NEP89 quenched the two films, and PET-MAD relaxed them, and then, with every mass set to 25 u, melted the middle of the stack at 5000 K, held it at 3200 K for 4.5 ps, cooled it to 1400 K in 9 ps and then to 100 K, and relaxed it. r²SCAN at 500 eV (PAW, Γ point, dipole correction) then relaxed it for up to 12 steps, towards 0.12 eV/Å. Atoms tagged 0 stayed where the potentials put them, and those tagged 2 moved as one body. The undoped stacks' and crystalline oxides' values were calculated beforehand in the DFT code, with the same PAW files. A threshold shift is the vacuum step of a blank, which is the same stack with a layer of HfO₂, less this stack's. The blank's layer has as many cations as this one. What HSE06 adds to the blank is taken from a blank with eight. No cell was tested for whether bonds still join the silica to the hafnia.", "check_against_measurements": "At this dose the method failed its check. With La, Al and Y, mean shifts from the blank were 0.37 V off, where predicting no shift gives 0.29, though the three came out in the measured order. From the stack with no layer, which wasn't the check's zero, they were 0.20 V off. The measured values were interpolated or scaled from other doses, and the other elements and quantities are unchecked at this one. No measured shift was compared for Be.", "limits": "There is no silicon channel, gate metal or fixed charge, and the layer was put at the interface by hand. The potentials have no explicit long-range electrostatics. PET-MAD's energies favour large dipoles more than r²SCAN's do, so it probably exaggerates differences between layers. The slab's free faces can set its gap. The melt's height is fixed by an assumed volume for each oxide, which the added thickness mostly repeats.", "note": "This is one small glass. Its step scatters from glass to glass by 0.6 to 1.2 V, depending on the layer, so only the mean of many is a prediction. A state's shares are as the DFT code divides it among the atoms, and another division would give other shares.", "zero_of_the_shifts": "The blank only adds HfO₂ to HfO₂, which should shift nothing, yet its vacuum step lies 0.41 ± 0.05 V from that of the stack with no layer, for an unknown cause. So the zero of these shifts is unsure by about that much, and those from the blank were mostly more negative than the measured ones. This layer's mean shift is negative from the blank and positive from the stack with no layer, so the calculation doesn't show which way it moves a threshold.", "threshold_shift_of_all_cells_V": {"mean": -0.054, "standard_error": 0.084, "cells": 128, "mean_from_the_stack_with_no_layer": 0.356}, "r2SCAN": {"vacuum_step_hafnia_less_silica_eV": -1.377, "slab_gap_eV": 4.058, "highest_filled_state_shares": {"O": 0.94, "Si": 0.03, "Hf": 0.0, "Be": 0.03}, "lowest_empty_state_shares": {"O": 0.4, "Si": 0.01, "Hf": 0.57, "Be": 0.03}, "threshold_shift_V": -0.022, "largest_force_left_eV_per_angstrom": 0.041, "dopants": {"Be": {"effective_coordination_number": 3.2, "oxygen_bond_angstrom": 1.575, "share_of_its_oxygens_on_Si": 0.58, "share_of_its_oxygens_on_Hf": 0.64}}, "Si_O_Si_bridges": 34, "oxygens_on_one_Si": 27, "O_O_bonds": 0}, "structure_from_the_learned_potentials": {"cell_angstrom": [10.5, 10.5, 28.0], "elements": "O Si O O O Si Si Si Si O O Si O O Si O O Si O O O Si O O O O O Si Si Si O O O O O Si O Si O Si O O O Si Si O O O Si Si O O Si O Si O O O O O O Si O O Si O O O O O O Si Hf O O Hf O Hf O Hf O O Hf O Hf O O O O O Hf Hf Hf O O Hf O O O Hf O Hf O Hf O O O O Hf Hf Hf Hf O Hf O O O Hf O O O O O Hf O Hf O O O O Hf O O O O Hf O O O O O Hf O O O Be O O Be O Be O Be Be O O Be Be Be O O Be Be O O O Be Be", "tags": "000101101000011110101101111000110100010111000001100111101000011001010111222211211122221111112221221122221111221112222112212122111112211121222211111111111111111111111111", "positions_angstrom": [[9.705, 2.914, 5.201], [5.353, 4.503, 6.612], [2.316, 9.972, 5.726], [3.455, 1.868, 12.263], [0.91, 6.389, 7.541], [3.624, 8.262, 13.445], [6.703, 2.969, 13.626], [0.956, 6.766, 5.942], [0.657, 7.018, 11.21], [6.154, 0.969, 7.807], [7.594, 1.298, 5.639], [10.492, 2.656, 8.351], [0.578, 3.699, 7.256], [9.88, 10.456, 9.903], [4.852, 1.368, 11.737], [1.652, 7.308, 9.961], [10.21, 8.269, 11.491], [9.18, 1.547, 5.978], [6.654, 4.555, 13.529], [6.654, 5.392, 6.232], [1.239, 3.24, 11.499], [7.497, 6.465, 17.026], [1.204, 1.643, 8.729], [2.898, 2.825, 14.995], [4.054, 6.885, 12.607], [6.128, 2.224, 12.314], [6.225, 4.778, 10.87], [7.882, 5.614, 7.238], [3.874, 9.891, 6.262], [2.011, 6.292, 8.727], [9.875, 9.989, 15.47], [6.21, 6.707, 9.602], [5.508, 2.968, 6.095], [10.394, 5.616, 10.965], [10.183, 0.298, 5.628], [0.75, 9.684, 6.191], [4.953, 0.424, 5.56], [6.97, 8.075, 8.972], [9.308, 1.839, 7.576], [0.668, 4.259, 10.453], [1.897, 10.228, 10.412], [5.343, 10.332, 12.01], [0.666, 5.363, 5.119], [6.073, 1.426, 6.242], [3.725, 6.947, 6.425], [9.153, 5.271, 6.393], [5.13, 4.514, 8.233], [1.912, 4.838, 9.471], [0.302, 5.659, 15.863], [10.303, 4.247, 5.934], [4.221, 5.457, 5.967], [10.006, 3.499, 9.609], [0.902, 0.089, 9.231], [5.103, 8.498, 14.151], [6.306, 4.966, 9.295], [3.804, 10.355, 7.826], [0.073, 2.185, 14.878], [2.442, 7.147, 5.489], [4.506, 8.368, 6.187], [0.769, 9.697, 7.824], [0.193, 8.203, 5.725], [9.196, 9.368, 10.858], [8.454, 10.023, 12.198], [7.91, 7.113, 7.888], [4.909, 0.551, 8.776], [1.513, 6.764, 12.587], [7.689, 4.542, 8.459], [4.766, 1.411, 10.07], [3.37, 6.848, 8.021], [5.896, 9.278, 8.927], [8.082, 8.522, 10.063], [1.524, 2.177, 15.611], [0.976, 6.429, 22.442], [0.968, 2.426, 20.874], [0.976, 4.952, 21.058], [4.474, 1.175, 22.455], [4.208, 3.675, 17.144], [3.058, 10.14, 17.347], [2.726, 5.278, 22.875], [0.845, 2.071, 18.838], [1.354, 2.948, 17.061], [2.658, 7.689, 14.692], [6.223, 3.838, 21.348], [6.226, 0.026, 22.881], [0.972, 1.172, 22.454], [7.972, 10.205, 21.06], [6.399, 1.623, 18.255], [2.699, 3.553, 19.24], [2.78, 8.873, 19.079], [6.705, 7.282, 12.364], [5.799, 6.224, 13.99], [4.475, 2.365, 18.643], [7.974, 6.428, 22.445], [4.47, 7.675, 20.867], [0.974, 10.207, 21.053], [6.612, 9.31, 12.993], [2.723, 2.468, 22.829], [7.969, 2.428, 20.869], [1.191, 9.004, 17.069], [9.466, 0.64, 13.798], [6.226, 7.718, 22.822], [7.973, 1.176, 22.453], [4.475, 10.203, 21.066], [2.724, 3.836, 21.353], [6.122, 6.529, 18.062], [6.946, 6.592, 15.539], [2.79, 1.054, 18.691], [3.514, 6.644, 17.065], [6.224, 9.09, 21.35], [9.723, 9.092, 21.339], [6.646, 1.092, 16.172], [2.563, 4.908, 17.696], [10.023, 0.776, 18.216], [4.474, 6.422, 22.45], [2.718, 7.721, 22.82], [9.716, 2.472, 22.831], [7.97, 7.678, 20.86], [1.142, 7.606, 18.734], [2.931, 4.462, 12.922], [9.725, 5.283, 22.872], [4.473, 4.952, 21.059], [8.268, 2.503, 13.953], [9.724, 7.723, 22.81], [4.424, 7.543, 18.746], [4.47, 2.424, 20.869], [2.722, 9.089, 21.345], [1.911, 5.184, 15.55], [4.489, 1.182, 16.679], [7.739, 4.894, 17.63], [5.974, 8.868, 19.312], [9.289, 9.469, 17.453], [9.725, 0.028, 22.87], [6.224, 5.276, 22.873], [10.015, 8.739, 19.18], [7.358, 9.943, 17.212], [7.981, 2.966, 18.462], [2.719, 0.026, 22.873], [2.685, 6.256, 19.252], [7.973, 4.955, 21.057], [0.976, 7.677, 20.856], [6.221, 2.469, 22.824], [9.722, 3.84, 21.354], [6.107, 3.861, 19.225], [9.812, 3.414, 19.17], [9.703, 4.543, 15.661], [6.391, 6.325, 11.165], [4.729, 9.077, 17.265], [1.876, 0.559, 15.838], [9.219, 3.123, 15.284], [2.827, 9.415, 12.765], [6.123, 9.416, 17.959], [5.744, 2.529, 14.942], [0.853, 9.866, 15.806], [3.032, 4.396, 14.464], [0.112, 6.976, 14.976], [8.652, 7.511, 17.296], [1.262, 7.248, 14.064], [2.561, 3.123, 12.206], [6.422, 5.099, 18.445], [0.662, 5.98, 17.5], [0.529, 0.259, 12.82], [3.23, 6.457, 15.565], [2.879, 5.904, 12.536], [8.223, 2.336, 16.54], [7.263, 0.01, 14.505], [4.224, 5.427, 14.892], [1.801, 10.273, 11.967], [4.295, 2.619, 15.813]]}, "structure_after_r2SCAN": {"cell_angstrom": [10.5, 10.5, 28.0], "elements": "O Si O O O Si Si Si Si O O Si O O Si O O Si O O O Si O O O O O Si Si Si O O O O O Si O Si O Si O O O Si Si O O O Si Si O O Si O Si O O O O O O Si O O Si O O O O O O Si Hf O O Hf O Hf O Hf O O Hf O Hf O O O O O Hf Hf Hf O O Hf O O O Hf O Hf O Hf O O O O Hf Hf Hf Hf O Hf O O O Hf O O O O O Hf O Hf O O O O Hf O O O O Hf O O O O O Hf O O O Be O O Be O Be O Be Be O O Be Be Be O O Be Be O O O Be Be", "tags": "000101101000011110101101111000110100010111000001100111101000011001010111222211211122221111112221221122221111221112222112212122111112211121222211111111111111111111111111", "positions_angstrom": [[9.705, 2.914, 5.201], [5.353, 4.503, 6.612], [2.316, 9.972, 5.726], [3.509, 1.728, 12.274], [0.91, 6.389, 7.541], [3.732, 8.1, 13.394], [6.848, 2.8, 13.625], [0.956, 6.766, 5.942], [0.701, 6.939, 11.226], [6.154, 0.969, 7.807], [7.594, 1.298, 5.639], [10.492, 2.656, 8.351], [0.578, 3.699, 7.256], [9.947, 10.396, 9.927], [4.923, 1.265, 11.748], [1.655, 7.288, 9.965], [10.232, 8.172, 11.505], [9.18, 1.547, 5.978], [6.813, 4.389, 13.527], [6.654, 5.392, 6.232], [1.318, 3.156, 11.446], [7.65, 6.171, 16.992], [1.204, 1.643, 8.729], [3.068, 2.626, 14.96], [4.167, 6.726, 12.551], [6.202, 2.114, 12.314], [6.202, 4.738, 10.865], [7.882, 5.614, 7.238], [3.874, 9.891, 6.262], [2.011, 6.292, 8.727], [10.038, 9.762, 15.441], [6.225, 6.688, 9.608], [5.508, 2.968, 6.095], [10.434, 5.542, 10.998], [10.183, 0.298, 5.628], [0.75, 9.684, 6.191], [4.953, 0.424, 5.56], [6.98, 8.061, 8.972], [9.308, 1.839, 7.576], [0.712, 4.207, 10.448], [1.989, 10.203, 10.365], [5.424, 10.23, 11.996], [0.666, 5.363, 5.119], [6.073, 1.426, 6.242], [3.725, 6.947, 6.425], [9.153, 5.271, 6.393], [5.13, 4.514, 8.233], [1.924, 4.826, 9.457], [0.449, 5.43, 15.831], [10.303, 4.247, 5.934], [4.221, 5.457, 5.967], [10.015, 3.477, 9.623], [0.948, 0.078, 9.226], [5.194, 8.364, 14.114], [6.304, 4.952, 9.293], [3.804, 10.355, 7.826], [0.24, 1.977, 14.856], [2.442, 7.147, 5.489], [4.506, 8.368, 6.187], [0.769, 9.697, 7.824], [0.193, 8.203, 5.725], [9.253, 9.295, 10.855], [8.528, 9.944, 12.193], [7.91, 7.113, 7.888], [4.909, 0.551, 8.776], [1.611, 6.64, 12.56], [7.689, 4.542, 8.459], [4.822, 1.379, 10.091], [3.37, 6.848, 8.021], [5.913, 9.262, 8.911], [8.097, 8.5, 10.068], [1.701, 1.954, 15.569], [1.181, 6.086, 22.391], [1.172, 2.083, 20.822], [1.18, 4.609, 21.007], [4.679, 0.832, 22.403], [4.398, 3.442, 17.108], [3.235, 9.859, 17.288], [2.93, 4.935, 22.823], [1.029, 1.771, 18.788], [1.534, 2.704, 17.03], [2.783, 7.498, 14.647], [6.428, 3.495, 21.297], [6.43, -0.317, 22.829], [1.177, 0.828, 22.402], [8.177, 9.862, 21.008], [6.572, 1.333, 18.224], [2.89, 3.258, 19.191], [2.974, 8.588, 19.031], [6.809, 7.168, 12.353], [5.939, 6.047, 13.959], [4.644, 2.083, 18.589], [8.179, 6.084, 22.393], [4.675, 7.332, 20.815], [1.179, 9.864, 21.001], [6.695, 9.184, 12.957], [2.927, 2.125, 22.777], [8.174, 2.085, 20.817], [1.369, 8.76, 17.018], [9.607, 0.449, 13.789], [6.431, 7.375, 22.77], [8.178, 0.833, 22.401], [4.68, 9.86, 21.014], [2.929, 3.493, 21.301], [6.267, 6.198, 18.016], [7.063, 6.374, 15.524], [2.965, 0.759, 18.641], [3.611, 6.442, 17.023], [6.428, 8.746, 21.298], [9.928, 8.749, 21.287], [6.792, 0.846, 16.152], [2.734, 4.634, 17.652], [10.192, 0.493, 18.181], [4.679, 6.079, 22.398], [2.922, 7.378, 22.768], [9.921, 2.129, 22.779], [8.174, 7.334, 20.808], [1.343, 7.324, 18.684], [3.032, 4.318, 12.886], [9.93, 4.94, 22.821], [4.678, 4.608, 21.008], [8.408, 2.313, 13.925], [9.929, 7.38, 22.758], [4.612, 7.26, 18.695], [4.675, 2.081, 20.818], [2.927, 8.746, 21.293], [2.056, 4.973, 15.496], [4.644, 0.952, 16.632], [7.913, 4.602, 17.574], [6.192, 8.54, 19.254], [9.453, 9.178, 17.403], [9.93, -0.315, 22.819], [6.429, 4.933, 22.821], [10.214, 8.433, 19.122], [7.543, 9.689, 17.176], [8.179, 2.666, 18.428], [2.924, -0.317, 22.822], [2.882, 5.945, 19.218], [8.178, 4.612, 21.006], [1.181, 7.334, 20.804], [6.426, 2.126, 22.772], [9.927, 3.497, 21.302], [6.302, 3.55, 19.182], [10.01, 3.116, 19.127], [9.849, 4.318, 15.621], [6.398, 6.273, 11.156], [4.926, 8.834, 17.229], [2.041, 0.339, 15.803], [9.381, 2.897, 15.253], [2.919, 9.245, 12.713], [6.321, 9.132, 17.912], [5.917, 2.335, 14.943], [1.007, 9.669, 15.801], [3.175, 4.208, 14.42], [0.243, 6.761, 14.968], [8.8, 7.224, 17.263], [1.38, 7.067, 14.053], [2.631, 2.997, 12.168], [6.586, 4.767, 18.372], [0.819, 5.708, 17.469], [0.649, 0.098, 12.789], [3.344, 6.251, 15.52], [2.974, 5.758, 12.478], [8.398, 2.073, 16.503], [7.393, -0.212, 14.497], [4.362, 5.247, 14.845], [1.921, 10.153, 11.922], [4.472, 2.407, 15.78]]}, "run_times": ["melt and quench of 2 cells with the learned potential PET-MAD, 64 runs (168 atoms): 2,757 to 4,748 s each on 4 vCPUs (AMD EPYC, Intel Xeon).", "r²SCAN relaxation, 128 runs (168 atoms): 110 to 756 s each on 16 vCPUs (AMD EPYC, Intel Xeon).", "HSE06 single point, 4 runs (168 atoms): 396 to 638 s each on 16 vCPUs (AMD EPYC, Intel Xeon)."]}